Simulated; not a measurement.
{"formula": "Al2Sn(BO3)2F2", "space_group": "I4_1/amd", "property": "point defect", "of": {"defect": "F vacancy"}, "method": {"name": "HSE06 supercell at one k-point, with the atoms held where r²SCAN left them after a search in PBEsol, and corrected for its size", "program": "VASP 6.6.1, with our DFT code for the band gap and the permittivities, and pydefect 0.10.1 for the correction", "known_error": "Seven anion vacancies' levels were 0.5 eV from measured ones on average."}, "notes": ["Charges from +1 to −1 were calculated, in a supercell of 52 atoms whose images lie 9.8 Å apart. There, at one mean-value k-point, away from Γ, VASP relaxed seven defect structures with PBEsol, and then, with r²SCAN, the best at each charge that the defect held. A relaxation stops, often at its first step in the second functional, once it is predicted to gain under 4 meV more in the first or 8 meV in the second, and that gain is counted. One that runs out of steps may have up to 50 meV left. The size correction (after Kumagai and Oba) uses a static permittivity of 4.4 to 6.1 by axis.", "The remaining notes are on the crystal's structure and ground state.", "The gap in r²SCAN is typically 20 to 30% too narrow, by our tests."], "caution": "Some of these results are doubtful; see the notes after them.", "structure": {"origin_choice": 2, "cell": {"a": 11.868, "c": 10.301}, "sites": [["Al", "16f", 0.1229, 0, 0], ["Sn", "8e", 0, 0.25, 0.1565], ["B", "16h", 0, 0.0851, 0.7761], ["O", "16h", 0, 0.0138, 0.8801], ["O", "32i", 0.0957, 0.1276, 0.72], ["F", "16g", 0.2294, 0.4794, 0.875]], "relaxed_in": "r²SCAN", "starting_structure": "a measured one from the Crystallography Open Database"}, "values": {"host_band_gap_eV": 5.33, "stable_charges": [1, 0, -1], "transition_levels": [{"charges": "+1/0", "above_valence_band_eV": 4.06, "below_conduction_band_eV": 1.28}, {"charges": "0/-1", "above_valence_band_eV": 4.32, "below_conduction_band_eV": 1.01}]}, "ground_state": {"method": "r²SCAN", "program": "our DFT code", "energy_above_hull_meV_per_atom": 0, "magnetic_order": "none"}, "notes_on_the_results": {"notes": ["VASP then ran HSE06 on three of the defect's structures and on the perfect cell, with the atoms held. Those are the states that were stable in r²SCAN or might become so, and the hybrid hasn't tested any other charge. The valence-band top is the perfect cell's highest level, moved by r²SCAN's step from its k-point to the true top, and the gap of 5.3 eV is HSE06's by our DFT code. These values leave out spin–orbit coupling, which narrows the ground state's gap by 0.02 eV.", "As the Fermi level rises through the gap, the defect's charge goes from +1 to 0, then −1. (+1/0) lies 4.06 eV above the valence-band top and 1.28 eV below the conduction-band bottom. (0/−1) lies 4.32 eV above the valence-band top and 1.01 eV below the conduction-band bottom.", "Counting from the valence-band top, the study from r²SCAN's energies, in the same gap, has (+1/0) at 3.98 eV; (0/−1) at 4.43 eV.", "At a charge of +1, its 2 nearest Al (at first 1.82 Å away) move about 0.25 Å outwards. At a charge of 0, with one unpaired electron and 46% of the atoms' spin on two Al, its 2 nearest Al (at first 1.82 Å away) move about 0.05 Å inwards. At a charge of −1, its 2 nearest Al (at first 1.82 Å away) move about 0.35 Å inwards.", "In the study in r²SCAN, the last electron at a charge of −1 is bound hardly more deeply, if at all, than one that traps itself in the perfect crystal, which gains 0.88 eV with its self-interaction avoided. So it may belong or pass to the host, and that charge may not be stable. HSE06 often makes so wide a gap too narrow, by a few tenths of an eV or, in the widest, by over 2 eV, so levels may lie further from one edge or both than is given, and one just inside the true gap may be missed."]}, "run_times": {"this_property": ["Our DFT code, r²SCAN single point (52 atoms, 3×3×3 k-mesh): 24 s on 4 vCPUs (AMD EPYC).", "Our DFT code, HSE06 single point (52 atoms, 2×2×2 k-mesh): 1.7 min on 16 vCPUs (AMD EPYC).", "Our DFT code, r²SCAN single point with band energies (52 atoms, 3×3×3 k-mesh, bands at 4 k-points): 11 s on 16 vCPUs (AMD EPYC).", "Our DFT code, r²SCAN DFPT Γ-point phonons, permittivity and Born charges with their ground state (52 atoms, 3×3×3 k-mesh, further k-points of its own for the field's response): 2.6 min on 16 vCPUs (AMD EPYC).", "pydefect, finite-size charge corrections, 8 runs: 2 to 3 s each on 4 vCPUs (AMD EPYC), summing to 20 s.", "Its runs, timed or not, include those on the perfect crystal, and the semilocal search for the defect's structures."]}}